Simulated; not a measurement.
{"formula": "Sc3MgAu2", "space_group": "Pmc2_1", "property": "Bader charges", "method": {"name": "r²SCAN, with Bader's analysis of the density", "program": "our DFT code", "known_error": "In our tests on over 100 crystals, our DFT code's and VASP's mean charges of an element differed by 0.01 e in the median, and by about 0.3 e at most, in perchlorates, where our DFT code's match a calculation with all the electrons."}, "notes": ["A Bader charge is not an oxidation state: in a salt it's usually smaller, and in an alloy it also counts how the atoms share the space.", "Our own script averages the atoms' charges, and gives any maximum of the density on a bond between two like atoms of a non-metal or metalloid to those atoms.", "Electrons between the atoms, as in an electride, count as an atom's unless the density has a maximum there.", "The values leave out spin–orbit coupling."], "structure": {"cell": {"a": 4.634, "b": 8.4, "c": 6.41}, "sites": [["Sc", "2a", 0, 0.0579, 0], ["Sc", "2a", 0, 0.3276, 0.3519], ["Sc", "2b", 0.5, 0.1812, 0.68], ["Mg", "2b", 0.5, 0.4413, 0.0447], ["Au", "2a", 0, 0.3483, 0.7744], ["Au", "2b", 0.5, 0.1414, 0.2601]], "relaxed_in": "r²SCAN", "starting_structure": "a calculated one from the Alexandria database"}, "values": {"mean_charges_e": {"Sc": 1.49, "Mg": 1.42, "Au": -2.95}, "mean_basin_volumes_Å3": {"Sc": 12.5, "Mg": 8.0, "Au": 39.7}}, "ground_state": {"method": "r²SCAN", "program": "our DFT code", "energy_above_hull_meV_per_atom": 18, "magnetic_order": "none"}, "run_times": {"this_property": ["Our DFT code, r²SCAN single point with Bader charges (12 atoms, 360 k-points): 17 s on 16 vCPUs (AMD EPYC)."]}}